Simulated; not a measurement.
{"formula": "TiV7O12", "space_group": "P1", "property": "surface energy and work function", "of": {"face": "(0 0 1)", "terminations": ["2 O, with 2 V at 0.40 Å beneath it as cut", "2 O, with 2 V at 0.45 Å beneath it as cut"]}, "method": {"name": "r²SCAN on a slab", "program": "dft", "known_error": "In our r²SCAN tests on four faces of Fe and Ni, work functions were 0.25 to 1.0 eV too low, and Fe's mean surface energy matched measurement; other magnets' are untested."}, "notes": ["The slab was started in the crystal's magnetic order, and no other was tried at the face.", "The surface stress is rough: in our test on one face of a metal, it went from 0.8 to 1.9 N/m with the mesh and the thickness.", "The moments are sizes, for each element's outermost atoms, however deep those lie. Each is within a sphere whose radius is about 0.4 of its atom's shortest bond, so a change in that bond at the face changes the value by that alone.", "The cut breaks 14.7 V–O (1.94 to 1.99 Å) bonds per nm², for the two new faces together.", "The slab's two sides differ, so its energy and stress are their means, and any pair of numbers is in the order of the terminations.", "In r²SCAN+U (U = 1.4 eV on Ti and 1 eV on V) the crystal has a gap of 0.50 eV. Here it's relaxed and cut without the U, which our slabs keep only for closed shells, or for magnets with a clear gap. The slab's d or f electrons may still have settled in other orbitals than the crystal's, which isn't checked directly.", "The slab's atoms weren't shaken in DFT, so any distortion that orders the orbitals at the face may have been missed. In our tests with a U on six faces whose ions have a choice of orbitals, shaking lowered two surface energies, by 12 and 23%.", "The slab is bare and stoichiometric. A learned potential (PET-OMat) chose its cut and starting positions, from which r²SCAN relaxed it, with its middle held. A reconstruction may have been missed, and no other thickness was tried.", "The remaining notes are on the crystal's structure and ground state.", "r²SCAN can choose the wrong magnetic order, or give one to a crystal that really has none."], "caution": "The crystal's structure or ground state is in some doubt; see the notes after the results.", "structure": {"cell": {"a": 4.962, "b": 5.496, "c": 7.413, "alpha": 97.65, "beta": 90.24, "gamma": 90}, "sites": [["Ti", "1a", -0.0033, 0.0019, -0.0048], ["V", "1a", -0.005, 0.4035, 0.3008], ["V", "1a", 0.4936, 0.5201, 0.4914], ["V", "1a", 0.4944, 0.8976, 0.7941], ["V", "1a", 0.4971, 0.5086, 0.9915], ["V", "1a", 0.502, 0.9005, 0.3031], ["V", "1a", 0.9914, 0.0203, 0.4903], ["V", "1a", 0.9952, 0.3942, 0.7959], ["O", "1a", 0.1505, 0.3634, 0.5518], ["O", "1a", 0.1503, 0.052, 0.2345], ["O", "1a", 0.1799, 0.7054, 0.8986], ["O", "1a", 0.3093, 0.1965, 0.8973], ["O", "1a", 0.336, 0.8631, 0.5517], ["O", "1a", 0.3394, 0.5547, 0.2356], ["O", "1a", 0.6472, 0.5515, 0.7397], ["O", "1a", 0.6608, 0.8622, 0.0465], ["O", "1a", 0.6773, 0.2136, 0.3949], ["O", "1a", 0.8125, 0.7097, 0.3944], ["O", "1a", 0.8449, 0.0486, 0.7411], ["O", "1a", 0.8423, 0.3547, 0.0449]], "relaxed_in": "r²SCAN", "starting_structure": "a guess, made by putting other elements into another crystal's structure, and relaxing or resizing it with learned potentials", "slab": {"atoms": 80, "thickness_A": 14.7, "surface_cell": {"a": 5.5, "b": 9.92, "gamma": 90.0}}}, "values": {"mean_surface_energy_J_per_m2": 1.44, "work_function_eV": [3.57, 3.9], "mean_tensile_surface_stress_averaged_over_directions_N_per_m": 0.9, "outer_atoms_move_out_from_slab_middle_A": [{"O": -0.02}, {"O": -0.05}], "moment_within_spheres_of_topmost_atoms_μB": [{"V": 1.44}, {"V": 1.31}], "their_moment_within_spheres_in_the_crystal_μB": [{"V": 1.47}, {"V": 1.49}]}, "ground_state": {"method": "r²SCAN", "program": "dft", "energy_above_hull_meV_per_atom": 0, "magnetic_order": "antiferromagnetic"}, "notes_on_the_results": {"notes": ["Another cut of this face gives 1.41 J/m², as the mean of its two sides.", "The remaining notes are on the crystal's structure and ground state.", "Without a U, the gap in r²SCAN of a compound with moments on an open d shell can be several times too narrow."]}, "run_times": {"this_property": ["The learned potential PET-OMat, first guess at the structure, which DFT may not use (40 atoms): 12 s on 4 vCPUs (AMD EPYC).", "The learned potential PET-OMat, screening and relaxations of candidate slabs, 6 runs: from 12 s (at most 96 atoms) to 9.2 min (at most 160 atoms, 9 faces) on 16 vCPUs, summing to 19 min.", "r²SCAN relaxation in a fixed cell, 6 runs (spin-polarised, cell with vacuum): from 6.5 min (80 atoms, 28 k-points, 7 steps) to 17 min (120 atoms, 21 k-points, 8 steps) on 16 vCPUs (AMD EPYC), summing to 64 min.", "r²SCAN single point, 9 runs (spin-polarised): from 4.3 min (40 atoms, 588 k-points) to 19 min (120 atoms, 40 k-points, cell with vacuum) on 16 vCPUs (AMD EPYC), summing to 73 min.", "r²SCAN single point with band energies, 2 runs (80 atoms, 49 k-points, bands at 20 k-points, spin-polarised, cell with vacuum): 11 to 14 min each on 16 vCPUs (AMD EPYC).", "Together these used 48 vCPU-hours.", "These runs were for 6 cuts of its faces together."]}}